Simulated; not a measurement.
{"material": "Al0.75Sc0.25N with Si on 18.8% of the cation sites and compensating vacancies on 6.25% of the cation sites, stress-free", "series": ["Wurtzites with 9 Si on cation sites and 3 cation vacancies, in a cell of 48 formula units, stress-free: the host changes", "Al0.75Sc0.25N with 9 X on cation sites and 3 cation vacancies, in a cell of 48 formula units, stress-free: the element X changes", "Al0.75Sc0.25N with 3n Si on cation sites and n cation vacancies, in a cell of 48 formula units, stress-free: the number n changes"], "method": "Plane-wave PAW DFT in our DFT code, with static nuclei, in a neutral periodic cell of 48 formula units, Al24Sc12Si9N48. Structures were searched with the learned potential PET-MAD, which also proposed the steps, and relaxed on r²SCAN+rVV10's forces at the k-point (¼, ¼, ¼). Values in r²SCAN, PBEsol and LDA are each relaxed again in that functional, on its own lattice, and HSE06's are single points on the r²SCAN+rVV10 structures. Energies, gaps and charges are taken on four k-points that include Γ, after a search for lower electronic states, which also tries spin in the main method, and in the others if the gap is narrow. A gap is between the last filled and the first empty level there, a defect's included. The smooth cutoff is centred at 570 eV, or 510 eV in HSE06. The cell's size and c/a are free, and it keeps its hexagonal shape. The cations are in one fixed quasi-random arrangement. Coordinations are Hoppe's effective ones, with their weighted bond lengths. The dopants' and vacancies' sites aren't searched again in the reversed state, so it can differ in energy.", "known_errors": ["The checks against measurements give mean differences, for r²SCAN+rVV10 unless another method is named. Our marks were set beforehand. A value's is in brackets, and changes between compositions or stresses have to be within 50% of their size, with 80% going the right way.", "The polarisation, against the remanent one of AlScN, AlBN, AlYN, AlGdN, GaScN and ZnMgO films: 7% off on 15 values (mark 10%); the changes are 37% off; 6 of 6 go the right way. This met our marks.", "The steepest slope of a uniform reversal's energy against its polarisation, in stress-free cells, against alloy films' coercive fields: 4.0 times as large on 9 values (mark 50%). This missed our marks. In clamped AlScN it's 6 times. Films switch by nuclei and moving walls.", "That slope's relative changes, against those of coercive fields: the changes are 39% off; 12 of 14 go the right way. This met our marks.", "Barriers have no measured values. Other dopants weren't checked, nor the effects of vacancies.", "VASP's r²SCAN+rVV10 differs by 1% on 6 barriers (of 228 meV per formula unit on average).", "In undoped crystals, on 24 barriers (of 409 meV per formula unit on average), the differences from the RPA are 3% for r²SCAN+rVV10, 4% for r²SCAN, 8% for PBEsol, 4% for LDA and 2% for HSE06.", "The free path is searched twice, the second time harder, and the lower sound one is kept. ", "Our DFT code warns that the Berry phases' mesh is coarse, but 2×2×4 k-points changed 7 polarisations by 0.2% at most.", "Another quasi-random arrangement of the dopants changed 12 uniform barriers by 4% on average, and 19 meV per formula unit at most."], "starting_state": {"r²SCAN+rVV10": {"a_A": 3.224, "c_A": 4.845, "c_over_a": 1.503, "mean_u": 0.4066, "least_and_most_buckling_of_a_column_A": [-0.04, 0.66], "volume_per_cation_site_A3": 21.81, "by_element": {"Al": {"coordination": 3.9, "bond_A": 1.896, "bader_charge_e": 2.5}, "Si": {"coordination": 3.8, "bond_A": 1.759, "bader_charge_e": 3.15}, "Sc": {"coordination": 4.1, "bond_A": 2.088, "bader_charge_e": 1.9}, "N": {"coordination": 3.3, "bond_A": 1.878, "bader_charge_e": -2.31}}}, "gap_eV": {"r²SCAN+rVV10": 2.9, "HSE06": 3.81}}, "uniform_reversal": {"by the layered hexagonal structure": {"motion": "Each buckled layer flattens, and buckles the other way.", "no_band_to_a_reversed_state": "In r²SCAN+rVV10 the reversed state had 1 of its 24 columns turn back. It ended with a mean buckling of 0.49 Å the reversed way, 1 column flat, and its atoms 0.19 Å rms sideways from their sites."}}, "run_times": ["one route's r²SCAN+rVV10 relaxations and elastic bands in our DFT code, with starts and steps from PET-MAD (93 atoms): 316 s on 8 vCPUs (AMD EPYC).", "r²SCAN+rVV10 single points in our DFT code, with a search for lower electronic states and Bader charges (93 atoms): 622 s on 8 vCPUs (Intel Xeon).", "the phases, bands and saddle relaxed again in r²SCAN, in our DFT code, with steps from PET-MAD (93 atoms): 151 s on 8 vCPUs (AMD EPYC).", "r²SCAN single points in our DFT code, with a search for lower electronic states (93 atoms): 556 s on 8 vCPUs (Intel Xeon).", "the phases, bands and saddle relaxed again in PBEsol, in our DFT code, with steps from PET-MAD (93 atoms): 169 s on 8 vCPUs (AMD EPYC).", "PBEsol single points in our DFT code, with a search for lower electronic states (93 atoms): 143 s on 8 vCPUs (Intel Xeon).", "the phases, bands and saddle relaxed again in LDA, in our DFT code, with steps from PET-MAD (93 atoms): 296 s on 8 vCPUs (Intel Xeon).", "LDA single points in our DFT code, with a search for lower electronic states (93 atoms): 93 s on 8 vCPUs (Intel Xeon).", "HSE06 single points in our DFT code, with a search for lower electronic states (93 atoms): 756 s on 16 vCPUs (Intel Xeon)."]}